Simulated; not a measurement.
{"formula": "Y2Al2Ge2C", "space_group": "I4/mmm", "property": "relaxed structure and formation energy", "method": {"name": "r²SCAN", "program": "dft", "known_error": "On alloys and other crystals with few anions or none in our tests, it missed measured formation enthalpies by 0.05 eV per atom and volumes by 1.5% on average. Its competing phases and elements may have used any of our builds. Put on one zero, their energies agreed within 0.13 meV per atom in nine of ten, but about one magnetic run in fifty ended in another state."}, "notes": ["A learned potential took the relaxation's first steps, and DFT finished it. No distortion of lower symmetry was looked for, except any that an order of spins or orbitals brings, so the crystal may be unstable against one.", "The hull is built from a list of measured and predicted phases of these elements, in the same method. Most of those were relaxed by a learned potential and then loosely by DFT, which in a few left the potential's cell as it was.", "In our tests the cohesive energies of 22 transition metals missed by 0.4 eV per atom on average, and a compound carries its elements' errors in proportion.", "The states at the Fermi level are averaged over about 0.1 eV.", "Our list of phases has no other structure of this formula, so none was compared."], "structure": {"cell": {"a": 4.122, "c": 14.9}, "sites": [["Y", "4e", 0, 0, 0.1606], ["Al", "4c", 0, 0.5, 0], ["Ge", "4e", 0, 0, 0.3684], ["C", "2a", 0, 0, 0]], "relaxed_in": "r²SCAN", "before_relaxation": {"source": "a calculated one from the Alexandria database", "space_group": "I4/mmm", "cell": {"a": 4.148, "c": 14.911}, "sites": [["Y", "4e", 0, 0, 0.1611], ["Al", "4c", 0, 0.5, 0], ["Ge", "4e", 0, 0, 0.3682], ["C", "2a", 0, 0, 0]]}}, "values": {"formation_energy_eV_per_atom": -0.608, "energy_above_hull_meV_per_atom": 46, "cohesive_energy_eV_per_atom": 5.01, "band_gap_eV": 0.0, "states_at_fermi_level_per_eV_per_atom": 0.11, "unenhanced_sommerfeld_coefficient_mJ_per_K2_per_mol_of_atoms": 0.26, "density_g_per_cm3": 5.1, "volume_Å3_per_atom": 18.08, "magnetic_order": "none", "dimensions_of_bonding": 3, "is_polar": false, "nearest_neighbours_Å": {"Al–C": 2.06, "Y–C": 2.39, "Al–Ge": 2.84}, "neighbours": {"Y": "1 C at 2.39 Å, 5 Ge (4 at 2.95 and 1 at 3.10 Å) and 4 Al at 3.16 Å", "Al": "2 C at 2.06 Å (180° apart), 4 Ge at 2.84 Å, 4 Al at 2.91 Å and 4 Y at 3.16 Å", "Ge": "4 Al at 2.84 Å and 5 Y (4 at 2.95 and 1 at 3.10 Å)", "C": "4 Al at 2.06 Å and 2 Y at 2.39 Å [CAl₄Y₂ octahedron]"}, "shortest_distances_of_other_pairs_Å": {"Ge–Ge": 3.92, "Y–Y": 3.95}, "lowest_mixture_of_other_formulas": [{"formula": "Y3Al2Ge4", "space_group": "C2/m", "share_of_atoms": 0.429, "formation_energy_eV_per_atom": -0.73, "structure_is_from": "Alexandria"}, {"formula": "YAl3C3", "space_group": "P6_3mc", "share_of_atoms": 0.333, "formation_energy_eV_per_atom": -0.433, "structure_is_from": "the Materials Project"}, {"formula": "YAlGe", "space_group": "Cmcm", "share_of_atoms": 0.143, "formation_energy_eV_per_atom": -0.724, "structure_is_from": "the Materials Project"}, {"formula": "YGe", "space_group": "Cmcm", "share_of_atoms": 0.095, "formation_energy_eV_per_atom": -0.977, "structure_is_from": "the Materials Project"}], "energy_above_that_mixture_meV_per_atom": 46}, "notes_on_the_results": {"notes": ["The formation energy is relative to hcp Y (ferromagnetic in r²SCAN, unlike the real metal; the moments lower that metal by about 40 meV per Y atom), fcc Al, diamond Ge and graphite.", "No moments survive from a start with parallel spins.", "Its electrons could fill whole bands, but these overlap the next by at least 0.98 eV."]}, "run_times": {"relaxation_and_ground_state": ["The learned potential PET-MAD, first guess at the structure, which DFT may not use (7 atoms): 15 s on 4 vCPUs (AMD EPYC).", "r²SCAN single point, 4 runs (7 atoms): from 5 s (243 k-points, light settings) to 9 s (800 k-points) on 4 vCPUs (AMD EPYC), summing to 28 s.", "r²SCAN relaxation (7 atoms, 400 k-points, 6 steps): 13 s on 4 vCPUs (AMD EPYC).", "r²SCAN single point with band energies (7 atoms, 400 k-points, bands at 172 k-points): 15 s on 4 vCPUs (AMD EPYC).", "Together these used 4.7 vCPU-minutes."]}}